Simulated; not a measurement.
{"material": "amorphous La₇₈Ti₂₂ oxide", "family": "amorphous high-κ oxides", "design": {"base": "La", "second": "Ti", "second_percent": 22, "third": null, "third_percent": 0, "fourth": null, "fourth_percent": 0, "nitrogen": 0}, "nominal_atomic_percent": {"La": 29.89, "O": 61.69, "Ti": 8.43}, "method": "One cell of this glass, which learned potentials quenched from the melt and DFT then relaxed. One cell's values scatter about the glass's. Springs kept the hot anions from pairing. So fast a quench leaves more disorder than a real glass has, and the composition may really crystallise or unmix. VASP then calculated the cells in r²SCAN+rVV10 at one k-point, without spin. A cell counts as relaxed if no force is over 0.15 eV/Å. A learned potential proposes how the ions follow a strain or a field, and directions in which it slides are pinned. That can leave one cell's modulus a fifth too high. The moduli are Voigt's averages, an upper bound. Neighbours are counted within 1.32 times the cation's usual distance to its three nearest anions, and their means are over the cations. The mean bond length averages each kind of bond's median. The formation energy is from the elements' crystals and molecules, whose runs had their own cutoff and k-meshes, with no correction. The electrons' responses are plain r²SCAN's. The spectrum is of independent electrons on a finer mesh, with the empty bands raised by HSE06's shift. Tauc's line is fitted where α is 30,000 to 200,000 per cm, and no gap is given where it ends well below the cells' lowest transitions. The index is at 633 nm, from ε∞ in a finite field, with that spectrum's dispersion.", "check_against_measurements": {"summary": "Against measurements on dense films and bulk glasses of oxides and oxynitrides, this method's mean error, and its root-mean-square error in a change, were: density 1% low and 5% (45 cases); Young's modulus 18% low and 21% (29 cases); index 1% high and 3% (34 cases); dielectric constant κ 3% low and 37% (76 cases); Tauc gap 13% low and 23% (31 cases, and 1 with no value). Over amorphous materials of all sorts, they were 1% high and 2% for 50 bond lengths, and 1% high and 13% for 53 coordination numbers. No formation energy or thermal conductivity was compared.", "properties": {"density": {"bar": "met", "least_change_taken_as_resolved": "12%"}, "Young's modulus": {"bar": "missed, with an error in a change of 21% (23% among films), against a bar of 11% and 64% for predicting no change", "least_change_taken_as_resolved": "26%"}, "refractive index": {"bar": "missed, with an error in a change of 4.1% among films, against a bar of 3.5% and 19% for predicting no change", "least_change_taken_as_resolved": "7%"}, "dielectric constant κ": {"bar": "missed, with an error in a change of 37% (45% among films), against a bar of 15% and 90% for predicting no change", "least_change_taken_as_resolved": "57%"}, "Tauc gap": {"bar": "missed, with an error in a change of 23%, against a bar of 9% and 39% for predicting no change", "least_change_taken_as_resolved": "26%"}, "mean bond length": {"bar": "missed, with an error in a change of 2.7% among films, against a bar of 2% and 22% for predicting no change", "least_change_taken_as_resolved": "4%"}, "mean coordination number": {"bar": "missed, with an error in a change of 13% (15% among films), against a bar of 10% and 69% for predicting no change", "least_change_taken_as_resolved": "17%"}}}, "known_limit": "In the comparison with measurements, five of nine films with much La or Zr had a calculated κ of 1.6 to 1.8 times the measured one, though two of LaLuO₃ had a third too little. So a rise in κ that comes from adding either may not be real.", "atoms_in_the_cell": {"La": 30, "O": 63, "Ti": 9}, "density_g_per_cm3": 5.819, "youngs_modulus_gpa": 87.879, "mean_coordination": 6.359, "mean_bond_length_angstrom": 2.38, "formation_energy_ev_per_atom": -3.648, "bulk_modulus_gpa": 79.508, "shear_modulus_gpa": 33.394, "failures": [], "structure_from_the_learned_potential": {"cubic_cell_side_angstrom": 11.681, "positions_angstrom": {"La": [[9.472, 6.03, 0.332], [3.452, 6.676, 3.492], [3.742, 9.288, 0.693], [1.353, 3.349, 8.911], [10.518, 10.152, 0.567], [5.275, 5.41, 0.419], [3.086, 0.163, 6.959], [5.866, 7.487, 6.363], [7.215, 7.967, 9.786], [10.82, 1.461, 5.768], [11.06, 2.417, 0.448], [1.676, 0.23, 3.2], [11.335, 7.454, 3.005], [9.476, 9.802, 7.11], [1.489, 6.326, 0.192], [7.586, 2.623, 0.316], [3.498, 3.475, 6.024], [9.206, 4.167, 3.559], [7.156, 1.166, 6.171], [4.978, 2.143, 9.725], [7.895, 4.349, 8.648], [0.482, 5.076, 5.865], [1.456, 8.949, 5.678], [4.887, 1.887, 2.949], [4.847, 10.135, 4.095], [9.221, 0.607, 9.604], [8.284, 0.457, 2.994], [0.779, 9.133, 9.289], [7.409, 8.321, 2.178], [3.828, 6.277, 8.906]], "O": [[0.595, 0.267, 0.888], [3.198, 1.622, 4.672], [4.49, 11.62, 8.951], [8.36, 7.536, 6.916], [9.434, 9.819, 2.561], [8.814, 11.001, 5.071], [5.594, 5.2, 2.813], [11.557, 3.366, 3.928], [6.114, 6.056, 8.477], [7.213, 6.854, 0.205], [10.86, 4.858, 7.919], [0.626, 6.657, 9.665], [0.231, 1.162, 10.009], [11.371, 10.734, 5.903], [0.222, 5.271, 2.013], [10.209, 5.877, 4.894], [8.824, 2.292, 4.936], [6.661, 2.541, 8.047], [7.26, 8.067, 4.511], [2.351, 5.117, 7.528], [1.833, 2.519, 1.875], [7.205, 2.54, 2.543], [10.052, 8.523, 4.937], [5.361, 10.742, 6.591], [5.684, 3.039, 4.993], [4.714, 2.909, 0.66], [11.058, 7.79, 0.537], [9.281, 0.716, 7.395], [5.102, 8.535, 8.408], [3.687, 11.237, 2.279], [10.798, 0.425, 3.542], [9.332, 0.689, 0.602], [2.713, 10.695, 4.947], [5.012, 8.314, 2.39], [0.418, 9.712, 3.447], [3.347, 2.321, 8.051], [1.056, 3.857, 11.268], [2.809, 1.641, 10.958], [0.887, 2.738, 6.688], [6.637, 4.158, 10.573], [2.085, 9.936, 7.707], [6.187, 0.382, 4.129], [7.42, 10.225, 8.572], [9.425, 3.87, 1.235], [7.632, 5.414, 5.129], [10.483, 10.197, 9.501], [11.229, 7.89, 7.532], [3.516, 4.304, 10.362], [2.177, 7.807, 1.815], [4.803, 5.551, 5.484], [5.674, 9.668, 10.862], [8.321, 9.57, 11.441], [9.288, 2.88, 10.204], [3.942, 8.202, 5.219], [2.356, 4.507, 4.181], [9.22, 6.505, 9.623], [3.759, 7.083, 11.065], [1.984, 10.288, 10.901], [1.28, 6.916, 4.599], [6.906, 0.706, 10.704], [2.955, 4.87, 1.416], [9.043, 6.615, 2.54], [6.644, 10.772, 1.668]], "Ti": [[10.463, 10.364, 4.169], [2.861, 3.343, 0.306], [10.802, 6.486, 8.635], [8.804, 7.151, 5.195], [5.577, 10.311, 8.363], [1.525, 0.367, 11.028], [6.922, 10.748, 11.579], [6.076, 4.734, 4.492], [1.239, 3.985, 2.864]]}}, "structure_relaxed_by_dft": {"cubic_cell_side_angstrom": 11.695, "positions_angstrom": {"La": [[9.507, 6.058, 0.322], [3.452, 6.678, 3.507], [3.735, 9.28, 0.702], [1.354, 3.37, 8.922], [10.553, 10.167, 0.57], [5.266, 5.413, 0.45], [3.097, 0.133, 7.04], [5.903, 7.467, 6.351], [7.218, 7.969, 9.8], [10.844, 1.489, 5.78], [11.093, 2.42, 0.44], [1.694, 0.249, 3.19], [11.362, 7.493, 3.002], [9.518, 9.824, 7.097], [1.513, 6.315, 0.192], [7.618, 2.632, 0.322], [3.45, 3.448, 6.008], [9.222, 4.188, 3.563], [7.186, 1.171, 6.187], [4.979, 2.137, 9.757], [7.926, 4.307, 8.693], [0.463, 5.138, 5.877], [1.491, 8.994, 5.684], [4.918, 1.888, 2.937], [4.873, 10.151, 4.105], [9.237, 0.576, 9.614], [8.314, 0.453, 2.995], [0.762, 9.036, 9.322], [7.422, 8.337, 2.167], [3.898, 6.21, 8.909]], "O": [[0.601, 0.288, 0.868], [3.162, 1.696, 4.545], [4.492, 11.603, 9.0], [8.394, 7.588, 6.904], [9.466, 9.855, 2.555], [8.857, 11.053, 5.068], [5.537, 5.137, 2.838], [11.552, 3.383, 3.94], [6.174, 6.051, 8.469], [7.225, 6.863, 0.212], [10.75, 4.839, 7.877], [0.436, 6.558, 9.742], [0.231, 1.15, 10.003], [11.412, 10.771, 5.888], [0.237, 5.285, 2.03], [10.204, 5.915, 4.884], [8.844, 2.348, 4.994], [6.663, 2.502, 8.083], [7.255, 8.127, 4.515], [2.324, 5.157, 7.561], [1.803, 2.529, 1.857], [7.26, 2.578, 2.566], [10.063, 8.567, 4.918], [5.385, 10.802, 6.61], [5.669, 3.015, 5.03], [4.707, 2.891, 0.666], [11.086, 7.824, 0.554], [9.312, 0.721, 7.411], [5.166, 8.549, 8.388], [3.69, 11.218, 2.271], [10.838, 0.456, 3.534], [9.362, 0.7, 0.604], [2.761, 10.764, 4.987], [5.027, 8.288, 2.369], [0.441, 9.751, 3.438], [3.352, 2.318, 8.063], [1.064, 3.857, 11.275], [2.8, 1.612, 10.994], [0.913, 2.767, 6.679], [6.626, 4.164, 10.623], [2.062, 9.927, 7.761], [6.215, 0.386, 4.135], [7.455, 10.266, 8.575], [9.461, 3.896, 1.23], [7.598, 5.473, 5.104], [10.522, 10.177, 9.465], [11.284, 7.846, 7.516], [3.517, 4.291, 10.377], [2.189, 7.8, 1.821], [4.792, 5.535, 5.502], [5.681, 9.66, 10.905], [8.346, 9.617, 11.428], [9.303, 2.874, 10.215], [3.96, 8.22, 5.222], [2.32, 4.553, 4.208], [9.162, 6.493, 9.621], [3.735, 7.085, 11.052], [1.91, 10.239, 10.949], [1.274, 6.964, 4.628], [6.908, 0.707, 10.741], [2.959, 4.86, 1.43], [9.055, 6.648, 2.529], [6.67, 10.795, 1.683]], "Ti": [[10.512, 10.415, 4.169], [2.859, 3.328, 0.318], [10.722, 6.462, 8.606], [8.817, 7.199, 5.174], [5.613, 10.329, 8.368], [1.519, 0.333, 11.014], [6.925, 10.758, 11.602], [6.062, 4.708, 4.514], [1.233, 3.988, 2.882]]}}, "run_times": ["melt and quench on the learned potential PET-MAD-S 1.6 (with VASP's single points, to correct its pressure), 6 runs (99 to 102 atoms): 6,264 to 10,330 s each on 4 vCPUs (AMD EPYC).", "r²SCAN+rVV10 relaxation in VASP, 6 runs (99 to 102 atoms): 1,203 to 5,625 s each on 16 vCPUs (AMD EPYC, Intel Xeon).", "r²SCAN response to a field in VASP, 4 runs (99 to 102 atoms): 4,053 to 7,219 s each on 16 vCPUs (AMD EPYC).", "r²SCAN+rVV10 force constants in VASP, 4 runs (99 to 102 atoms): 1,349 to 3,696 s each on 16 vCPUs (AMD EPYC, Intel Xeon).", "r²SCAN+rVV10 elastic constants in VASP, 6 runs (99 to 102 atoms): 2,446 to 6,605 s each on 16 vCPUs (AMD EPYC, Intel Xeon).", "HSE06 levels in VASP, 4 runs (99 to 102 atoms): 464 to 737 s each on 16 vCPUs (AMD EPYC, Intel Xeon).", "r²SCAN optical spectrum in VASP, 4 runs (99 to 102 atoms): 1,799 to 2,475 s each on 16 vCPUs (AMD EPYC)."]}